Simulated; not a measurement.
{"formula": "La4Bi2S9", "space_group": "Pnma", "property": "point defect", "of": {"defect": "Bi on La's site", "site": ["La", "4c", 0.3206, 0.25, 0.2674]}, "method": {"name": "DD-RSH-CAM supercell at one k-point, with the atoms held where r²SCAN+rVV10 left them after a search in PBEsol, and corrected for its size", "program": "VASP 6.6.1, with our DFT code for the band gap and the permittivities, and pydefect 0.10.1 for the correction"}, "notes": ["Charges from +2 to 0 were calculated, in a supercell of 180 atoms whose images lie 12.1 Å apart. There, at one mean-value k-point, away from Γ, VASP relaxed twelve defect structures with PBEsol, and then, with r²SCAN+rVV10, the best at each charge that the defect held. A relaxation stops, often at its first step in the second functional, once it is predicted to gain under 4 meV more in the first or 8 meV in the second, and that gain is counted. One that runs out of steps may have up to 50 meV left. The size correction (after Kumagai and Oba) uses a static permittivity of 23 to 30 by axis. Of three sites it is on the one that is lowest at a charge of +2, by 0.04 and 0.25 eV in PBEsol. Its other charges were started only there, and on another site its levels may differ. Of the four sites that La has, only three were calculated.", "The exact exchange is cut off at 10.2 Å, the radius of a sphere of the supercell's volume, but the nearest images lie only 12.1 Å apart. A bond's or an ion's electrons spread over an Å or two, so they partly exchange with their own copies, which lowers the valence band, and can put a level in DD-RSH-CAM too high in the gap by perhaps 0.2 eV."], "caution": "Some of these results are doubtful; see the notes after them.", "structure": {"cell": {"a": 28.467, "b": 4.025, "c": 12.907}, "sites": [["La", "4c", 0.0509, 0.25, 0.2444], ["La", "4c", 0.1866, 0.25, 0.1124], ["La", "4c", 0.3075, 0.25, 0.9319], ["La", "4c", 0.3206, 0.25, 0.2674], ["Bi", "4c", 0.0606, 0.25, 0.5742], ["Bi", "4c", 0.4344, 0.25, 0.4445], ["S", "4c", 0.1341, 0.25, 0.9013], ["S", "4c", 0.1453, 0.25, 0.322], ["S", "4c", 0.1574, 0.25, 0.598], ["S", "4c", 0.2558, 0.25, 0.7358], ["S", "4c", 0.2687, 0.25, 0.469], ["S", "4c", 0.3881, 0.25, 0.6286], ["S", "4c", 0.4396, 0.25, 0.2115], ["S", "4c", 0.4602, 0.25, 0.9049], ["S", "4c", 0.4987, 0.25, 0.6119]], "relaxed_in": "r²SCAN+rVV10", "starting_structure": "a calculated one from the Materials Project"}, "values": {"stable_charges": null, "transition_levels": null}, "ground_state": {"method": "r²SCAN+rVV10", "program": "our DFT code", "energy_above_hull_meV_per_atom": 13, "magnetic_order": "none"}, "notes_on_the_results": {"notes": ["VASP then ran DD-RSH-CAM on one of the defect's structures and on the perfect cell, with the atoms held. Those are the states that were stable in r²SCAN or might become so, and the hybrid hasn't tested any other charge. The valence-band top is the perfect cell's highest level, moved by r²SCAN's step from its k-point to the true top, and the gap of 1.8 eV is DD-RSH-CAM's by our DFT code. These values leave out spin–orbit coupling, which narrows the ground state's gap by 0.03 eV. DD-RSH-CAM's share of exact exchange falls from 100% at short range to 12% at long range, which is the inverse of the crystal's electronic permittivity, and is half way between at 0.4 Å.", "Its levels in DD-RSH-CAM aren't settled, since the exact exchange reaches too far for a supercell of this shape.", "Counting from the valence-band top, the study from r²SCAN+rVV10's energies, in HSE06's gap of 1.7 eV, has no level in the gap.", "These further numbers aren't settled. DD-RSH-CAM has only a state at a charge of 0, and so no level.", "The remaining notes are on the crystal's structure and ground state.", "Spin–orbit coupling narrows the gap in r²SCAN+rVV10 little, if at all. In our tests on such compounds of Pb, Bi or Po, that gap was typically 20 to 30% narrower than HSE06's, which may itself be too wide."], "on_the_method": {"known_error": "This sort of defect wasn't checked systematically, but donors' levels deeper than 0.1 eV were 0.4 eV from measured ones on average, and anion vacancies' 0.2 eV."}}, "run_times": {"this_property": ["Our DFT code, r²SCAN DFPT permittivity and Born charges with their ground state (60 atoms, 16 k-points, further k-points of its own for the field's response): 2.7 min on 16 vCPUs (AMD EPYC).", "Our DFT code, RPA@r²SCAN dielectric matrix at one q-point with its ground state (60 atoms, 2 k-points, 6,170 empty bands, 100 eV screening cutoff): 38 min on 16 vCPUs (AMD EPYC).", "Our DFT code, DD-RSH-CAM single point (60 atoms, 6 k-points): 15 min on 32 vCPUs (Intel Xeon).", "Our DFT code, r²SCAN single point, 2 runs (60 atoms): 23 s (10 k-points) and 47 s (28 k-points) on 16 vCPUs (AMD EPYC).", "Our DFT code, r²SCAN single point with band energies, 2 runs (60 atoms, 10 k-points): 35 s (bands at 9 k-points) and 99 s (bands at 40 k-points) on 16 vCPUs (AMD EPYC).", "Our DFT code, HSE06 single point (60 atoms, 6 k-points): 12 min on 32 vCPUs (AMD EPYC).", "Our DFT code, r²SCAN single point with band energies (60 atoms, 21 k-points, bands at 4 k-points): 21 s on 16 vCPUs (AMD EPYC).", "Our DFT code, r²SCAN DFPT Γ-point phonons, permittivity and Born charges with their ground state (60 atoms, 16 k-points, further k-points of its own for the field's response): 15 min on 16 vCPUs (AMD EPYC).", "pydefect, finite-size charge corrections, 7 runs: 3 to 4 s each on 4 vCPUs (AMD EPYC), summing to 25 s.", "Its runs, timed or not, include those on the perfect crystal, and the semilocal search for the defect's structures."]}}